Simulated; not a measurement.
{"formula": "NaBaLaH6", "space_group": "P3", "property": "refractive index and optical absorption", "method": {"name": "r²SCAN by independent particles, moved to HSE06's gap, without excitons, local fields, phonons or spin–orbit coupling", "program": "dft", "known_error": "In our tests on 54 crystals with direct gaps over 1.2 eV, it missed the refractive index measured below the gap by 3% on average, while Abbe numbers were about a quarter too high, and absorption near the edge was often only half the measured."}, "notes": ["r²SCAN misplaces the f levels of La, so the transitions from or to them are unreliable.", "The onsets share the error of HSE06's gap. In our tests on 150 semiconductors to which it gave 1 to 4 eV, HSE06 missed the measured gap by 0.3 eV on average, and was up to about 1 eV too narrow in ionic ones.", "The remaining notes are on the crystal's structure and ground state.", "The gap in r²SCAN is typically 20 to 30% too narrow, by our tests."], "caution": "Some of these results are doubtful; see the notes after them.", "structure": {"cell": {"a": 6.298, "c": 3.982}, "sites": [["Na", "1a", 0, 0, 0], ["Ba", "1b", "1/3", "2/3", 0.2386], ["La", "1c", "2/3", "1/3", 0.719], ["H", "3d", 0.0588, 0.6898, 0.7375], ["H", "3d", 0.4088, 0.1242, 0.2125]], "relaxed_in": "r²SCAN", "starting_structure": "a calculated one, made by putting other elements into a structure from the Materials Project or the Crystallography Open Database and relaxing it with the learned potential PET-OMat"}, "values": {"refractive_index_at_long_wavelengths": 1.95, "electronic_permittivity": 3.81, "refractive_index_at_589_nm": 2.03, "refractive_index_at_589_nm_by_polarisation": {"across c": 2.02, "along c": 2.04}, "birefringence_at_long_wavelengths": 0.022, "birefringence_at_589_nm": 0.019, "abbe_number": 18, "onset_of_direct_absorption_at_1_per_μm_eV": 4.21, "onset_above_band_gap_eV": 0.58, "onset_of_direct_absorption_at_10_per_μm_eV": 4.48, "direct_absorption_at_589_nm_per_μm": 0, "efficiency_of_an_ideal_solar_cell_0.5_μm_thick_by_direct_absorption_percent": 0.0}, "ground_state": {"method": "r²SCAN", "program": "dft", "energy_above_hull_meV_per_atom": 25, "magnetic_order": "none"}, "notes_on_the_results": {"notes": ["Every transition is moved up by 0.64 eV, which makes the least direct gap 4.14 eV, as in HSE06. The band gap in HSE06 is 3.62 eV, and without phonons nothing is absorbed between the two.", "The transition across r²SCAN's least direct gap, at Γ, is weak: its Kane energy 2|p|²/m is 0.09 eV, as a mean over polarisations (0.13 across c and 0.00 along c). That is summed over the 2 transitions within about 0.03 eV of the lowest. The first transition at that point whose mean Kane energy is 1 eV or more lies 1.23 eV higher.", "The polarisations' onsets lie close together: their spread, from where one reaches 1 per μm to where all do, is 0.03 eV.", "Up to 11 eV, the mean ε₂, smoothed by 0.1 eV, has peaks of 6.8 at 5.8 eV and 4.4 at 8.2 eV.", "Spin–orbit coupling, which is left out, narrows the least direct gap by 0.11 eV, and may move the onsets by as much."]}, "run_times": {"this_property": ["HSE06 single point with band energies (9 atoms, 36 k-points, bands at 8 k-points): 15 s on 16 vCPUs (Intel Xeon).", "r²SCAN single point with independent-particle optics (9 atoms, 144 k-points, 65 bands, k·p interpolation between the k-points): 18 s on 4 vCPUs (AMD EPYC).", "r²SCAN single point with independent-particle optics (9 atoms, 144 k-points, 1 k-point for the optics, 33 empty bands): 8 s on 4 vCPUs (AMD EPYC).", "Together these used 5.7 vCPU-minutes."]}}